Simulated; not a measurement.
{"formula": "FrAm(PO4)2", "space_group": "C2/m", "property": "band gap", "method": {"name": "HSE06, without phonons or spin–orbit coupling", "program": "our DFT code", "known_error": "We have no test on such magnets, and in our tests on four magnetic dioxides of actinides HSE06 missed the measured gap by 0.3 eV on average."}, "notes": ["The least direct gap is taken within one spin.", "With americium this gap may depend on the code: in our one test, of its diiodide, VASP's was 0.4 eV narrower than our DFT code's.", "Spin–orbit coupling, which is left out, splits a partly filled f shell, and may change this gap markedly.", "Coordinates of k are in the reciprocal axes of the conventional cell.", "The remaining notes are on the crystal's structure and ground state.", "Nearly all the compounds of Am and Fr from which the hull is built are copies of like elements' compounds, so a missing competing phase is likelier than usual.", "A partly filled 5f shell has several states in r²SCAN, and a calculation can end in one that is up to 0.1 eV per atom above the lowest, with another gap and another ranking of the magnetic orders. An order of the 5f electrons can distort a crystal far more here than it really does: in our tests it strained a cubic one by 3.5%. In our tests against measurement, r²SCAN bound trivalent americium too weakly, by about 0.8 eV for each Am atom, and tetravalent by 0.4. So it can make americium divalent where it really isn't.", "The ground state's moments on americium are the spins alone, without the orbital moments that spin–orbit coupling brings. In trivalent americium, the usual kind, the orbital moment cancels the spin, so americium may really have no moment.", "r²SCAN puts the filled 5f levels of americium too high and the empty ones too low, so the real gap may be much wider than r²SCAN's, as it was by 1.5 to 2 eV in our tests of three dioxides.", "r²SCAN can choose the wrong magnetic order, or give one to a crystal that really has none."], "caution": "The crystal's structure or ground state is in some doubt; see the notes after the results.", "structure": {"cell": {"a": 8.693, "b": 5.562, "c": 9.039, "beta": 95.78}, "sites": [["Fr", "2a", 0, 0, 0], ["Am", "2c", 0, 0, 0.5], ["P", "4i", 0.3727, 0, 0.6889], ["O", "4i", 0.2442, 0, 0.5553], ["O", "4i", 0.3173, 0, 0.8392], ["O", "8j", 0.0261, 0.2735, 0.3343]], "relaxed_in": "r²SCAN", "starting_structure": "a guess, made by putting other elements into another crystal's structure, with its cell estimated from like compounds, by learned potentials and a fit to DFT's volumes"}, "values": {"band_gap_eV": 1.39, "gap_type": "indirect", "valence_top_at": "zone-boundary point k = (1, 0, 0)", "conduction_bottom_at": "zone-boundary point k = (0.5, 0.5, −0.5)", "least_direct_gap_eV": 1.43, "least_direct_gap_at": "zone-boundary point k = (1, 0, 0)", "band_gap_with_spin_orbit_eV": null}, "ground_state": {"method": "r²SCAN", "program": "our DFT code", "energy_above_hull_meV_per_atom": 65, "band_gap_eV": 0.36, "band_gap_with_spin_orbit_eV": 0.3, "magnetic_order": "ferromagnetic", "kind_of_order_is_decided_in_this_method": false}, "notes_on_the_results": {"notes": ["Both edges belong to the majority spin.", "HSE06 with spin–orbit coupling isn't set up here for magnets. The change that the coupling makes in r²SCAN would leave a gap of 1.33 eV, but what it does to this partly filled shell there needn't hold in HSE06.", "The remaining notes are on the crystal's structure and ground state.", "The crystal's relaxation began in space group P-3m1 with 12 atoms in the primitive cell, and didn't keep that symmetry.", "The magnetic order is undecided, since an order that lay near or below parallel spins in rougher runs has no final run on this structure."]}, "run_times": {"this_property": ["Our DFT code, HSE06 single point with band energies, 2 runs (12 atoms, 36 k-points, bands at 8 k-points, spin-polarised): 9.9 to 10 min each on 16 vCPUs (Intel Xeon).", "Our DFT code, PBEsol+U single point, 2 runs (12 atoms, 16 k-points, spin-polarised): 36 to 41 s each on 4 vCPUs (Intel Xeon).", "Our DFT code, PBEsol+U search for the lowest filling of the orbitals (12 atoms, 16 k-points, spin-polarised, light settings): 89 s on 4 vCPUs (Intel Xeon).", "Together these used 5.5 vCPU-hours."]}}